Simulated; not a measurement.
{"formula": "LiNpO2(AsO4)", "space_group": "P-1", "property": "effective masses", "method": {"name": "r²SCAN without spin–orbit coupling or phonons, as the bare bands' conductivity masses, averaged over each edge's carriers at 300 K", "program": "The DFT code and BoltzTraP2 26.3.1"}, "notes": ["A carrier's mass is the harmonic mean over directions.", "The distance to the next band is the least at one k-point, among the states within 0.1 eV of the edge.", "A density-of-states mass is that of one band with both spins which would hold as many carriers.", "The moments are held in their order, which a real crystal may have lost at 300 K. Another order, even of nearly the same energy, can halve or double a heavy mass.", "Values are capped at 50 mₑ. A heavier mass is only rough, and the interpolation's noise can make it far too light.", "In reality an actinide's 5f bands are much changed by spin–orbit coupling and by correlation, which are left out, so the figures for any edge that is made of them are only a rough guide.", "Coordinates of k are in the reciprocal axes of the conventional cell.", "The remaining notes are on the crystal's structure and ground state.", "A partly filled 5f shell has several states in r²SCAN, and a calculation can end in one that is up to 0.1 eV per atom above the lowest, with another gap and another ranking of the magnetic orders.", "The ground state's moments on neptunium are the spins alone, without the orbital moments that spin–orbit coupling brings. The real moments on neptunium, and their order, may be quite different, or they may vanish.", "r²SCAN puts the filled 5f levels of neptunium too high and the empty ones too low, so the real gap may be much wider than r²SCAN's, as it was by 1.5 to 2 eV in our tests of three dioxides.", "With spin–orbit coupling a gap in r²SCAN is usually too narrow, so it needn't be nearer the real one than the gap without.", "r²SCAN can choose the wrong magnetic order, or give one to a crystal that really has none."], "caution": "Some of these results are doubtful; see the notes after them.", "structure": {"cell": {"a": 5.021, "b": 5.329, "c": 10.024, "alpha": 89.64, "beta": 82.79, "gamma": 75.1}, "sites": [["Li", "2i", 0.0473, 0.5593, 0.229], ["Np", "1a", 0, 0, 0], ["Np", "1h", 0.5, 0.5, 0.5], ["As", "2i", 0.4177, 0.9815, 0.2579], ["O", "2i", 0.1809, 0.5056, 0.6008], ["O", "2i", 0.1911, 0.1703, 0.163], ["O", "2i", 0.2348, 0.6958, 0.0192], ["O", "2i", 0.2701, 0.1465, 0.8347], ["O", "2i", 0.2876, 0.7411, 0.3269], ["O", "2i", 0.4634, 0.1702, 0.3809]], "relaxed_in": "r²SCAN", "starting_structure": "a guess, made by putting other elements into another crystal's structure, and relaxing or resizing it with learned potentials"}, "values": {"electron_mass_mₑ": 4.3, "electron_masses_by_direction_mₑ": {"at 13° from [111]": 2.2, "at 23° from [01−1]": 6.4, "at 11° from the normal to the bc plane": 13}, "electron_density_of_states_mass_mₑ": 2.9, "effective_density_of_conduction_states_at_300_K_per_cm3": 1.2e+20, "conduction_bottom_at": "zone-boundary point k = (0, 0.5, −0.5)", "distance_to_the_next_conduction_band_of_its_spin_eV": 0.1, "distance_to_the_conduction_bottom_of_the_other_spin_eV": 0.3, "hole_mass_mₑ": "over 50", "hole_masses_by_direction_mₑ": {"at 4° from a": "over 50", "at 5° from the normal to the ac plane": "over 50", "normal to the ab plane": "over 50"}, "hole_density_of_states_mass_mₑ": 25, "effective_density_of_valence_states_at_300_K_per_cm3": 3.1e+21, "valence_top_at": "Γ", "distance_to_the_next_valence_band_of_its_spin_eV": 0.05, "distance_to_the_valence_top_of_the_other_spin_eV": 0.86}, "ground_state": {"method": "r²SCAN", "program": "dft", "energy_above_hull_meV_per_atom": 0, "magnetic_order": "ferromagnetic", "kind_of_order_is_decided_in_this_method": false}, "notes_on_the_results": {"notes": ["The valence band comes within 0.02 eV of its top at the zone-boundary point k = (0, 0.5, −0.5) too.", "Holes, whose edge lies at Γ: 260 mₑ at 4° from a, 1500 at 5° from the normal to the ac plane and over 100000 normal to the ab plane, with a harmonic mean of 670. Their band comes within 0.02 eV of that edge at the zone-boundary point k = (0, 0.5, −0.5), where the gap counts as direct. Their density-of-states mass, that of one band with both spins which would hold as many carriers as all their valleys do, is 24.9 mₑ. At the edge's own wavevector, the next band of its spin lies 0.05 eV lower. Among the states within 0.1 eV of the edge, that vertical distance is no smaller. The other spin's edge lies about 0.86 eV lower.", "The gap of these bands, 1.31 eV, is well under HSE06's, 3.80, so their edges may be other states than the real ones, or have other shapes.", "The remaining notes are on the crystal's structure and ground state.", "The magnetic order is undecided, since the lowest states are too close to rank with confidence.", "The gap depends on the order: in r²SCAN and on the same k-points, another state, with opposed spins and no net moment, has a gap that is 0.13 eV wider."], "on_the_method": {"known_error": "We have no test on magnets or on bands as narrow as its electrons' and holes', whose masses depend strongly on the functional, and whose real carriers often hop as small polarons."}}, "run_times": {"this_property": ["r²SCAN single point with band energies, 5 runs (18 atoms, 168 k-points, spin-polarised): from 61 s (bands at 100 k-points) to 1.8 min (bands at 320 k-points) on 16 vCPUs (Intel Xeon), summing to 7.5 min.", "BoltzTraP2, band interpolation and Boltzmann transport (18 atoms, 8 bands, 556 irreducible k-points): 7 s on 4 vCPUs (AMD EPYC).", "Together these used 2.0 vCPU-hours."]}}